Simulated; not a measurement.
{"formula": "Cu6MnTaSe8", "space_group": "F-43m", "property": "relaxed structure and formation energy", "method": {"name": "r²SCAN", "program": "dft", "known_error": "On compounds other than oxides and halides in our tests, it missed measured formation enthalpies by 0.06 eV per atom and volumes by 1.6% on average. Its competing phases and elements may have used any of our builds. Put on one zero, their energies agreed within 0.13 meV per atom in nine of ten, but about one magnetic run in fifty ended in another state."}, "notes": ["A learned potential took the relaxation's first steps, and DFT finished it. No distortion of lower symmetry was looked for, except any that an order of spins or orbitals brings, so the crystal may be unstable against one.", "The values with spin–orbit coupling rest on a further run, with no atom moved and the spins started along c. All the others leave it out.", "The hull is built from a list of measured and predicted phases of these elements, in the same method. Most of those were relaxed by a learned potential and then loosely by DFT, which in a few left the potential's cell as it was.", "In our tests the cohesive energies of 22 transition metals missed by 0.4 eV per atom on average, and a compound carries its elements' errors in proportion.", "A label such as Se1 counts that element's sites, in the structure's order.", "Our list of phases has no other structure of this formula, so none was compared.", "r²SCAN can choose the wrong magnetic order, or give one to a crystal that really has none."], "caution": "Some of these results are doubtful; see the notes after them.", "values": {"formation_energy_eV_per_atom": -0.479, "energy_above_hull_meV_per_atom": 18, "cohesive_energy_eV_per_atom": 3.9, "band_gap_eV": 0.29, "density_g_per_cm3": 5.78, "volume_Å3_per_atom": 22.43, "magnetic_order": "antiferromagnetic", "kind_of_order_is_decided_in_this_method": true, "net_moment_μB_per_formula_unit": 0.0, "formation_energy_with_spin_orbit_eV_per_atom": -0.478, "band_gap_with_spin_orbit_eV": 0.25, "dimensions_of_bonding": 3, "is_polar": false, "nearest_neighbours_Å": {"Mn–Se": 2.35, "Cu–Se": 2.4, "Ta–Se": 2.44}, "neighbours": {"Cu": "4 Se (2 at 2.40 and 2 at 2.45 Å), 1 Mn at 2.80 Å and 1 Ta at 2.84 Å [CuSe₄ tetrahedron]", "Mn": "4 Se at 2.35 Å and 6 Cu at 2.80 Å [MnSe₄ tetrahedron]", "Ta": "4 Se at 2.44 Å and 6 Cu at 2.84 Å [TaSe₄ tetrahedron]", "Se1": "1 Mn at 2.35 Å and 3 Cu at 2.40 Å", "Se2": "1 Ta at 2.44 Å and 3 Cu at 2.45 Å"}, "shortest_distances_of_other_pairs_Å": {"Cu–Cu": 3.97}, "lowest_mixture_of_other_formulas": [{"formula": "Cu3TaSe4", "space_group": "P-43m", "share_of_atoms": 0.5, "formation_energy_eV_per_atom": -0.599, "structure_is_from": "the Materials Project"}, {"formula": "CuMn2Se4", "space_group": "Fd-3m", "share_of_atoms": 0.219, "formation_energy_eV_per_atom": -0.651, "structure_is_by_analogy": true}, {"formula": "Cu3Se2", "space_group": "P-42_1m", "share_of_atoms": 0.156, "formation_energy_eV_per_atom": -0.191, "structure_is_from": "the Materials Project"}, {"formula": "CuSe", "space_group": "P-3m1", "share_of_atoms": 0.125, "formation_energy_eV_per_atom": -0.203, "structure_is_from": "our own calculations"}], "energy_above_that_mixture_meV_per_atom": 18}, "structure": {"cell": {"a": 11.28}, "sites": [["Cu", "24f", 0.2487, 0, 0], ["Mn", "4a", 0, 0, 0], ["Ta", "4b", 0.5, 0.5, 0.5], ["Se", "16e", 0.1201, 0.1201, 0.1201], ["Se", "16e", 0.625, 0.625, 0.625]], "relaxed_in": "r²SCAN", "before_relaxation": {"source": "a calculated one, made by putting other elements into a structure from the Materials Project or the Crystallography Open Database and relaxing it with the learned potential PET-OMat", "space_group": "F-43m", "cell": {"a": 11.346}, "sites": [["Cu", "24f", 0.2492, 0, 0], ["Mn", "4a", 0, 0, 0], ["Ta", "4b", 0.5, 0.5, 0.5], ["Se", "16e", 0.1197, 0.1197, 0.1197], ["Se", "16e", 0.6254, 0.6254, 0.6254]]}}, "notes_on_the_results": {"notes": ["Through its 4 Se, Cu shares edges with 1 Mn and 1 Ta, and corners with 8 Cu (Cu–Se–Cu 110 to 111°). Through its 4 Se, Mn shares edges with 6 Cu. Through its 4 Se, Ta shares edges with 6 Cu.", "The formation energy is relative to fcc Cu, antiferromagnetic δ-Mn (lower in r²SCAN than its usual form), bcc Ta and trigonal Se.", "Whether the band gap is direct is left open, since the calculated cell, of 32 atoms, is nearly 16 copies of a smaller one, whose bands it folds together.", "Spin–orbit coupling changes the gap by at most a third, and on average narrows the direct gaps by under a third of the least one, so the bands are taken not to be inverted by it. Its band edges weren't searched for again with spin–orbit coupling, so its gap with that may be too wide.", "Calculated moments can open a gap as narrow as this crystal's in one that is really a metal, as r²SCAN's do in TaSe₂, though a real gap may also be wider."]}, "run_times": {"relaxation_and_ground_state": ["The learned potential PET-OMat, first guess at the structure, which DFT may not use (16 atoms): 8 s on 4 vCPUs (Intel Xeon).", "r²SCAN single point, 5 runs (16 atoms): from 25 s (3×3×3 k-mesh, spin-polarised) to 48 s (128 k-points, spin-polarised) on 4 vCPUs (AMD EPYC), summing to 2.9 min.", "r²SCAN single point, 5 runs (spin-polarised): from 37 s (16 atoms, 9×9×9 k-mesh) to 66 s (32 atoms, 64 k-points, light settings) on 16 vCPUs (AMD EPYC), summing to 3.8 min.", "r²SCAN relaxation, 3 runs (spin-polarised): from 18 s (16 atoms, 5×5×5 k-mesh, 2 steps) to 58 s (32 atoms, 36 k-points, 5 steps) on 16 vCPUs (AMD EPYC), summing to 1.7 min.", "r²SCAN single point with band energies, 4 runs (32 atoms, spin-polarised): from 44 s (36 k-points, bands at 10 k-points) to 2.4 min (64 k-points, bands at 31 k-points) on 16 vCPUs (AMD EPYC), summing to 6.3 min.", "r²SCAN+SOC single point with band energies (32 atoms, 36 k-points, bands at 10 k-points): 24 min on 16 vCPUs (AMD EPYC).", "Together these used 9.7 vCPU-hours."]}}